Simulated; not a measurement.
{"formula": "AgNO3", "space_group": "R3c", "property": "spin–orbit splittings at the band edges", "method": {"name": "r²SCAN with spin–orbit coupling", "program": "dft", "known_error": "In our tests on 11 semiconductors with no atom heavier than tellurium, r²SCAN's split-off energies were typically 5% under the measured ones (in Carrier and Wei, arXiv:cond-mat/0403409), while its gaps are usually too narrow, and its spin splittings have had only one test against measurement (Sakano et al., arXiv:1205.3005)."}, "notes": ["The bands, and so the gap, were made self-consistent with spin–orbit coupling, with no atom moved.", "Coordinates of k are in the reciprocal axes of the conventional cell.", "The remaining notes are on the crystal's structure and ground state.", "r²SCAN puts Cu's and Ag's filled d levels too high, so such a compound's gap is typically 0.8 to 1.5 eV too narrow, and can close."], "structure": {"cell": {"a": 5.155, "c": 16.389}, "sites": [["Ag", "6a", 0, 0, 0], ["N", "6a", 0, 0, 0.2246], ["O", "18b", 0.1264, 0.398, 0.3906]], "relaxed_in": "r²SCAN", "starting_structure": "a calculated one from the Materials Project"}, "values": {"r²SCAN_gap_without_the_coupling_eV": 2.22, "r²SCAN_gap_with_the_coupling_eV": 2.16, "valence_top_at": "near k = (0.29, 0.28, 0.01)", "conduction_bottom_at": "Γ", "valence_spin_splitting_meV": 29, "conduction_spin_splitting_meV": 0, "conduction_spin_splitting_coefficient_α_eV_Å": "under 0.05"}, "ground_state": {"method": "r²SCAN", "program": "dft", "energy_above_hull_meV_per_atom": 0, "magnetic_order": "none"}, "notes_on_the_results": {"notes": ["Without the coupling, neither edge is a threefold level that lies clear of the other bands, so no split-off energy is given.", "Spins at the valence edge: the band's two branches lie 29 meV apart. The edge is a valley away from the k-points at which time reversal makes them meet, so it has no Rashba coefficient. Of such points the band comes nearest to the edge at the zone-boundary point k = (0, 0.5, 1), 113 meV lower, near which its branches part by 2αk, with α of 0.08 eV Å along [1 0 0] and next to nothing across it.", "Spins at the conduction edge: the band's two branches lie within 1 meV of each other. Near Γ they have no splitting that is linear in k, or one with a coefficient under 0.05 eV Å."]}, "run_times": {"this_property": ["r²SCAN+SOC single point with band energies (10 atoms, 108 k-points, with a search for the band edges): 39 s on 16 vCPUs (AMD EPYC)."]}}